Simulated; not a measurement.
{"formula": "SrTaF7", "space_group": "P2_1/m", "property": "point defect", "of": {"defect": "Ta on Sr's site"}, "method": {"name": "r²SCAN supercell at one k-point, searched from several starting structures in PBEsol, relaxed in VASP, given its energies by single points in our DFT code, corrected for its size, and set against HSE06's band edges", "program": "VASP 6.6.1 for the supercells' structures, with our DFT code for their energies, our DFT code for the band edges and the permittivity, and pydefect 0.10.1 for the correction", "known_error": "This sort of defect wasn't checked systematically, but donors' levels deeper than 0.1 eV were 0.4 eV from measured ones on average, and anion vacancies' 0.6 eV; formation energies were 0.5 eV off for Schottky and Frenkel pairs, nearly all in halides, and a like calculation of neutral oxygen vacancies was 0.8 eV off. All those tests but the oxygen vacancies' had VASP's energies for the supercells, and not our DFT code's. The cells weren't relaxed again in our DFT code, which would usually change the energies only slightly. A capture's relaxation and emission peak are more sensitive to that."}, "notes": ["Charges from +4 to +1 were calculated, in a supercell of 72 atoms whose images lie 9.9 Å apart. There, at one mean-value k-point, away from Γ, VASP relaxed twelve defect structures with PBEsol, and then, with r²SCAN, the best at each charge that the defect held. A relaxation stops, often at its first step in the second functional, once it is predicted to gain under 4 meV more in the first or 8 meV in the second, and that gain is counted. One that runs out of steps may have up to 50 meV left. The size correction (after Kumagai and Oba) uses a static permittivity of 7.7 to 8.6 by axis.", "Where Ta has a partly filled d or f shell, its levels are less sure, since r²SCAN misplaces such a shell.", "The remaining notes are on the crystal's structure and ground state.", "The gap of a halide in r²SCAN is typically 25 to 35% too narrow, by our tests."], "caution": "Some of these results are doubtful; see the notes after them.", "values": {"host_band_gap_eV": 7.85, "stable_charges": [3, 2, 1, 0], "further_charges_may_be_stable": true, "transition_levels": [{"charges": "+3/+2", "above_valence_band_eV": 5.39, "below_conduction_band_eV": 2.46}, {"charges": "+2/+1", "above_valence_band_eV": 6.36, "below_conduction_band_eV": 1.49}, {"charges": "+1/0", "above_valence_band_eV": null, "below_conduction_band_eV": null}], "formation_energy_with_fermi_level_at_valence_band_top_eV": {"+4": null, "+3": null, "+2": -9.53, "+1": -3.17, "0": null}, "formation_energy_with_fermi_level_in_mid_gap_eV": null, "growth_for_these_energies": {"favours_the_defect": "most", "chemical_potentials_from_elements_at_0_K_eV": {"Ta": -0.09, "Sr": -5.35}, "in_equilibrium_with": ["solid TaF₅ from the Materials Project", "solid Ta₂F₅ (structure by analogy)"]}, "opposite_growth": {"chemical_potentials_from_elements_at_0_K_eV": {"Ta": -16.28, "Sr": -10.54}, "in_equilibrium_with": ["F₂ gas at 1000 K and 1 bar", "solid SrF₂ from the Materials Project"], "adds_to_formation_energy_eV": 11.0}, "unpaired_electrons": {"+3": 0, "+2": 1, "+1": 2}}, "structure": {"cell": {"a": 4.875, "b": 7.218, "c": 6.718, "beta": 94.29}, "sites": [["Sr", "2e", 0.031, 0.25, 0.3169], ["Ta", "2e", 0.4644, 0.25, 0.7817], ["F", "2e", 0.1671, 0.25, 0.9542], ["F", "2e", 0.5837, 0.25, 0.5053], ["F", "2e", 0.649, 0.25, 0.0514], ["F", "4f", 0.1923, 0.0758, 0.6412], ["F", "4f", 0.3239, 0.5264, 0.2155]], "relaxed_in": "r²SCAN", "starting_structure": "a calculated one from the Materials Project"}, "ground_state": {"method": "r²SCAN", "program": "our DFT code", "energy_above_hull_meV_per_atom": 0, "magnetic_order": "none"}, "notes_on_the_results": {"notes": ["Aligned by the mean electrostatic potential, HSE06's valence-band top lies 1.09 eV below r²SCAN's, and its conduction-band bottom 0.49 eV above r²SCAN's, whose gap is 6.26 eV with the supercell's settings. These values leave out spin–orbit coupling, which narrows the ground state's gap by 0.04 eV. Unless it is said below, a deep level stays put while those edges move, so its depth changes by that edge's shift.", "The formation energies and levels are from single points in our DFT code with r²SCAN, at the same k-point, on the structures that VASP relaxed: the perfect cell's and the defect's at charges of +4, +3, +2 and +1. The elements' energies are our DFT code's too, as the chemical potentials are. The structures, the spins, the orbitals that decide which states count, the band masses and the relaxation that follows a capture are VASP's. So are r²SCAN's own gap and band edges above, and the energy by which the perfect crystal traps a carrier, which therefore compares only roughly with the energies here.", "The level (+1/0) isn't given: a further electron may well be held like the one before it, but this method can't show how deeply. It isn't known whether the defect can turn negative.", "At a charge of +3, it has 8 F at 1.84 to 3.06 Å, where Sr had 10 F at 2.48 to 2.89 Å (of which 2 F are now 2.88 to 3.17 Å away), and lies 0.4 Å off the site, and one F atom has moved 1.1 Å towards the defect's site. At a charge of +2, with one unpaired electron and 91% of the atoms' spin on one Ta, it has 6 F at 1.84 to 2.11 Å, where Sr had 10 F at 2.48 to 2.89 Å (of which 4 F are now 2.86 to 3.55 Å away), and lies 0.5 Å off the site, and one F atom has moved 1.3 Å towards the defect's site. At a charge of +1, with two unpaired electrons and 89% of the atoms' spin on one Ta, it has 7 F at 2.09 to 2.28 Å, where Sr had 10 F at 2.48 to 2.89 Å (of which 3 F are now 3.02 to 3.53 Å away), and lies 0.4 Å off the site, and 3 F atoms have moved 0.7 to 0.8 Å towards the defect's site.", "These numbers aren't settled, and are only for information. With the Fermi level at the valence-band top, the formation energy came out at 4.42 eV or less at a charge of 0. A bound isn't a run's energy, but that of the next charge with a weakly bound carrier added.", "F₂ is taken as no richer than at 1000 K and 1 bar, and all else is at 0 K. With the Fermi level near enough to the valence-band top its energy is below zero, so it would form until it had pushed the Fermi level back.", "At a charge of +4, where it isn't stable, the last carriers may be the band's own, which only so small a cell holds near the defect. The size correction reaches 2.2 eV, so the energy at a charge of +4 is less sure. Each charge's spin was chosen in PBEsol, at a k-point that splits degenerate levels, so a higher one may be the true one. Places off the site weren't searched at a charge of +3, and so small an ion may lie lower at one. Only the nearest neighbours are listed, so longer bonds may be left out. HSE06 often makes so wide a gap too narrow, by a few tenths of an eV or, in the widest, by over 2 eV, so levels may lie further from one edge or both than is given, and one just inside the true gap may be missed. The edges' error also passes into the formation energies of charged states, and of those with a shallow or localised carrier.", "At one or more charges, the potentials at the distant atoms, on which the correction for the supercell's size is aligned, disagree among themselves. So that correction is unusually uncertain there, and the values that it's likeliest to spoil aren't given."]}, "run_times": {"this_property": ["Our DFT code, r²SCAN single point, 6 runs: from 8 s (18 atoms, 40 k-points) to 62 s (72 atoms, 1 k-point) on 4 vCPUs, summing to 4.0 min.", "Our DFT code, HSE06 single point with band energies (18 atoms, 24 k-points, bands at 2 k-points): 48 s on 16 vCPUs (AMD EPYC).", "Our DFT code, r²SCAN single point with band energies (18 atoms, 72 k-points, bands at 4 k-points): 11 s on 4 vCPUs (AMD EPYC).", "Our DFT code, r²SCAN DFPT Γ-point phonons, permittivity and Born charges with their ground state (18 atoms, 40 k-points, further k-points of its own for the field's response): 30 s on 16 vCPUs (AMD EPYC).", "pydefect, finite-size charge corrections, 18 runs: 2 to 3 s each on 4 vCPUs, summing to 41 s.", "Its runs, timed or not, include those on the perfect crystal, and any on an element, but not those behind its hull of competing phases."]}}